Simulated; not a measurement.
{"material": "amorphous Sr₀.₉La₀.₁O₀.₉N₀.₁ on GaN", "family": "amorphous insulators on GaN and silicon carbide", "design": {"channel": "GaN", "host": "Sr", "guest": "La", "share": 0.1, "nitrogen": 0.1}, "what": "one periodic stack of amorphous Sr₀.₉La₀.₁O₀.₉N₀.₁ and GaN(0001), with two interfaces", "formula": "Ga120La5Sr48H18N127O54", "method": "Quenched from the melt with the learned potential PET-MAD, and partly relaxed in r²SCAN with the channel's inner planes held. The barriers use this stack's line-up, HSE06 edges for the channel, and dielectric-dependent PBE0 edges for the vibrating glass. The channel is two mirrored halves, whose backs are capped with hydrogen and face each other across a gap.", "check_against_measurements": {"summary": "Barriers for holes were compared with 18 photoemission values from three groups, mostly of simple oxides on GaN. A change of insulator within one group's values was 0.63 eV off, against 1.03 eV for predicting no change, but among the metal oxides alone it was hardly better than predicting no change. Barriers for electrons failed the same check (1.6 eV off, no better than no change), and oxynitrides, the interface's own dipole and the other properties are unchecked.", "properties": {"barrier for holes": {"bar": "missed, with an error in a change of 0.63 eV, where 0.5 was allowed and predicting no change gives 1.03", "least_change_taken_as_resolved": "0.65 eV"}}, "failed": {"barrier for electrons": "an error in a change of 1.63 eV, against a bar of 0.50 and 1.60 for predicting no change"}}, "caveats": ["By our own rule, a cell is partly crystallised if its cations' strongest Bragg peak is over half a perfect crystal's. Glassy ones have 0.15 to 0.4 of it, and some lie between.", "The hybrid's gaps of these glasses can miss those of real films by about 2 eV either way. Silica's is 9.9 eV against a measured 8.9 (Afanas'ev and Stesmans, 2000), and MgO's barriers on GaN are 2.3 eV for holes and 0.1 for electrons, against a measured 1.2 and 2.8 (Supardan and colleagues, 2019)."], "caution": "Some of these results are doubtful; see the notes after them.", "quench_ps": 13.8, "partly_crystallised": false, "strongest_bragg_peak_of_the_cations": 0.277, "barriers_ev": {"electrons": null, "holes": null}, "r2scan_gap_at_one_k_point_ev": 0.092, "largest_force_left_ev_angstrom": 0.497, "structure_from_learned_potential": {"lattice_angstrom": [[9.567, 5.524, 0.0], [-9.567, 5.524, 0.0], [0.0, 0.0, 54.319]], "sites_fractional": [["Ga", 0.0022, 0.5068, 0.5048], ["Ga", 0.163, 0.8289, 0.5191], ["Ga", 0.0027, 0.993, 0.52], ["Ga", 0.1654, 0.3305, 0.5045], ["Ga", 0.3166, 0.6487, 0.516], ["Ga", 0.3385, 0.1765, 0.5169], ["Ga", 0.5063, 0.5057, 0.5177], ["Ga", 0.6629, 0.8411, 0.5198], ["Ga", 0.4917, 0.0001, 0.5176], ["Ga", 0.6777, 0.3293, 0.5181], ["Ga", 0.8304, 0.666, 0.5205], ["Ga", 0.8511, 0.172, 0.5177], ["N", 0.169, 0.673, 0.5026], ["N", 0.3264, 0.0017, 0.5057], ["N", 0.164, 0.1619, 0.5046], ["N", 0.3372, 0.4963, 0.5034], ["N", 0.4887, 0.8266, 0.5069], ["N", 0.5121, 0.3393, 0.506], ["N", 0.6692, 0.6747, 0.5068], ["N", 0.8381, 0.9995, 0.5067], ["N", 0.6722, 0.1603, 0.5062], ["N", 0.8319, 0.502, 0.5049], ["N", 0.9971, 0.8263, 0.5064], ["N", 0.0007, 0.3371, 0.5019], ["Ga", 0.1713, 0.6723, 0.4668], ["Ga", 0.3323, 0.9996, 0.4694], ["Ga", 0.1661, 0.1601, 0.4677], ["Ga", 0.3385, 0.504, 0.4671], ["Ga", 0.5002, 0.8337, 0.4698], ["Ga", 0.5017, 0.3344, 0.4694], ["Ga", 0.6681, 0.6692, 0.47], ["Ga", 0.8339, 0.9987, 0.4699], ["Ga", 0.6669, 0.1653, 0.4695], ["Ga", 0.8276, 0.5007, 0.4679], ["Ga", 0.9993, 0.8315, 0.47], ["Ga", 0.9965, 0.3306, 0.4655], ["N", 0.0, 0.5, 0.4569], ["N", 0.1667, 0.8333, 0.4569], ["N", 0.0, 0.0, 0.4569], ["N", 0.1667, 0.3333, 0.4569], ["N", 0.3333, 0.6667, 0.4569], ["N", 0.3333, 0.1667, 0.4569], ["N", 0.5, 0.5, 0.4569], ["N", 0.6667, 0.8333, 0.4569], ["N", 0.5, 0.0, 0.4569], ["N", 0.6667, 0.3333, 0.4569], ["N", 0.8333, 0.6667, 0.4569], ["N", 0.8333, 0.1667, 0.4569], ["Ga", 0.0, 0.5, 0.4209], ["Ga", 0.1667, 0.8333, 0.4209], ["Ga", 0.0, 0.0, 0.4209], ["Ga", 0.1667, 0.3333, 0.4209], ["Ga", 0.3333, 0.6667, 0.4209], ["Ga", 0.3333, 0.1667, 0.4209], ["Ga", 0.5, 0.5, 0.4209], ["Ga", 0.6667, 0.8333, 0.4209], ["Ga", 0.5, 0.0, 0.4209], ["Ga", 0.6667, 0.3333, 0.4209], ["Ga", 0.8333, 0.6667, 0.4209], ["Ga", 0.8333, 0.1667, 0.4209], ["N", 0.1667, 0.6667, 0.4091], ["N", 0.3333, 1.0, 0.4091], ["N", 0.1667, 0.1667, 0.4091], ["N", 0.3333, 0.5, 0.4091], ["N", 0.5, 0.8333, 0.4091], ["N", 0.5, 0.3333, 0.4091], ["N", 0.6667, 0.6667, 0.4091], ["N", 0.8333, 1.0, 0.4091], ["N", 0.6667, 0.1667, 0.4091], ["N", 0.8333, 0.5, 0.4091], ["N", 0.0, 0.8333, 0.4091], ["N", 1.0, 0.3333, 0.4091], ["Ga", 0.1667, 0.6667, 0.3731], ["Ga", 0.3333, 1.0, 0.3731], ["Ga", 0.1667, 0.1667, 0.3731], ["Ga", 0.3333, 0.5, 0.3731], ["Ga", 0.5, 0.8333, 0.3731], ["Ga", 0.5, 0.3333, 0.3731], ["Ga", 0.6667, 0.6667, 0.3731], ["Ga", 0.8333, 1.0, 0.3731], ["Ga", 0.6667, 0.1667, 0.3731], ["Ga", 0.8333, 0.5, 0.3731], ["Ga", 0.0, 0.8333, 0.3731], ["Ga", 1.0, 0.3333, 0.3731], ["N", 0.0, 0.5, 0.3613], ["N", 0.1667, 0.8333, 0.3613], ["N", 0.0, 0.0, 0.3613], ["N", 0.1667, 0.3333, 0.3613], ["N", 0.3333, 0.6667, 0.3613], ["N", 0.3333, 0.1667, 0.3613], ["N", 0.5, 0.5, 0.3613], ["N", 0.6667, 0.8333, 0.3613], ["N", 0.5, 0.0, 0.3613], ["N", 0.6667, 0.3333, 0.3613], ["N", 0.8333, 0.6667, 0.3613], ["N", 0.8333, 0.1667, 0.3613], ["Ga", 0.0, 0.5, 0.3253], ["Ga", 0.1667, 0.8333, 0.3253], ["Ga", 0.0, 0.0, 0.3253], ["Ga", 0.1667, 0.3333, 0.3253], ["Ga", 0.3333, 0.6667, 0.3253], ["Ga", 0.3333, 0.1667, 0.3253], ["Ga", 0.5, 0.5, 0.3253], ["Ga", 0.6667, 0.8333, 0.3253], ["Ga", 0.5, 0.0, 0.3253], ["Ga", 0.6667, 0.3333, 0.3253], ["Ga", 0.8333, 0.6667, 0.3253], ["Ga", 0.8333, 0.1667, 0.3253], ["N", 0.1667, 0.6667, 0.3135], ["N", 0.3333, 1.0, 0.3135], ["N", 0.1667, 0.1667, 0.3135], ["N", 0.3333, 0.5, 0.3135], ["N", 0.5, 0.8333, 0.3135], ["N", 0.5, 0.3333, 0.3135], ["N", 0.6667, 0.6667, 0.3135], ["N", 0.8333, 1.0, 0.3135], ["N", 0.6667, 0.1667, 0.3135], ["N", 0.8333, 0.5, 0.3135], ["N", 0.0, 0.8333, 0.3135], ["N", 1.0, 0.3333, 0.3135], ["H", 0.3333, 1.0, 0.2947], ["H", 0.1667, 0.1667, 0.2947], ["H", 0.3333, 0.5, 0.2947], ["H", 0.5, 0.8333, 0.2947], ["H", 0.6667, 0.6667, 0.2947], ["H", 0.6667, 0.1667, 0.2947], ["H", 0.8333, 0.5, 0.2947], ["H", 0.0, 0.8333, 0.2947], ["H", 1.0, 0.3333, 0.2947], ["Ga", 0.0013, 0.5134, 0.9989], ["Ga", 0.1546, 0.812, 0.0009], ["Ga", 0.0004, 0.0058, 0.9993], ["Ga", 0.1654, 0.3487, 0.9946], ["Ga", 0.3435, 0.6831, 0.9993], ["Ga", 0.3287, 0.1618, 0.9972], ["Ga", 0.5052, 0.5153, 0.9968], ["Ga", 0.6787, 0.8349, 0.0105], ["Ga", 0.4793, 0.9714, 0.9986], ["Ga", 0.658, 0.3285, 0.0063], ["Ga", 0.8608, 0.6707, 0.9982], ["Ga", 0.813, 0.1567, 0.9977], ["N", 0.1725, 0.6607, 0.0141], ["N", 0.3237, 0.9919, 0.0108], ["N", 0.1684, 0.1765, 0.0094], ["N", 0.3376, 0.5092, 0.0101], ["N", 0.5111, 0.8333, 0.0149], ["N", 0.4938, 0.3373, 0.0097], ["N", 0.6821, 0.667, 0.0106], ["N", 0.8386, 0.0093, 0.013], ["N", 0.6474, 0.1548, 0.0109], ["N", 0.8268, 0.4935, 0.0125], ["N", 0.0034, 0.8428, 0.0128], ["N", 0.9869, 0.3319, 0.0088], ["Ga", 0.1676, 0.6658, 0.0488], ["Ga", 0.3315, 0.9993, 0.047], ["Ga", 0.1674, 0.1693, 0.0461], ["Ga", 0.3325, 0.5009, 0.0463], ["Ga", 0.498, 0.8329, 0.0498], ["Ga", 0.4962, 0.3334, 0.0475], ["Ga", 0.6681, 0.662, 0.0481], ["Ga", 0.8381, 0.005, 0.0491], ["Ga", 0.6647, 0.163, 0.0478], ["Ga", 0.8347, 0.5006, 0.0486], ["Ga", 0.0007, 0.8353, 0.048], ["Ga", 0.9994, 0.3337, 0.0458], ["N", 0.0, 0.5, 0.0596], ["N", 0.1667, 0.8333, 0.0596], ["N", 0.0, 0.0, 0.0596], ["N", 0.1667, 0.3333, 0.0596], ["N", 0.3333, 0.6667, 0.0596], ["N", 0.3333, 0.1667, 0.0596], ["N", 0.5, 0.5, 0.0596], ["N", 0.6667, 0.8333, 0.0596], ["N", 0.5, 0.0, 0.0596], ["N", 0.6667, 0.3333, 0.0596], ["N", 0.8333, 0.6667, 0.0596], ["N", 0.8333, 0.1667, 0.0596], ["Ga", 0.0, 0.5, 0.0956], ["Ga", 0.1667, 0.8333, 0.0956], ["Ga", 0.0, 0.0, 0.0956], ["Ga", 0.1667, 0.3333, 0.0956], ["Ga", 0.3333, 0.6667, 0.0956], ["Ga", 0.3333, 0.1667, 0.0956], ["Ga", 0.5, 0.5, 0.0956], ["Ga", 0.6667, 0.8333, 0.0956], ["Ga", 0.5, 0.0, 0.0956], ["Ga", 0.6667, 0.3333, 0.0956], ["Ga", 0.8333, 0.6667, 0.0956], ["Ga", 0.8333, 0.1667, 0.0956], ["N", 0.1667, 0.6667, 0.1074], ["N", 0.3333, 1.0, 0.1074], ["N", 0.1667, 0.1667, 0.1074], ["N", 0.3333, 0.5, 0.1074], ["N", 0.5, 0.8333, 0.1074], ["N", 0.5, 0.3333, 0.1074], ["N", 0.6667, 0.6667, 0.1074], ["N", 0.8333, 1.0, 0.1074], ["N", 0.6667, 0.1667, 0.1074], ["N", 0.8333, 0.5, 0.1074], ["N", 0.0, 0.8333, 0.1074], ["N", 1.0, 0.3333, 0.1074], ["Ga", 0.1667, 0.6667, 0.1434], ["Ga", 0.3333, 1.0, 0.1434], ["Ga", 0.1667, 0.1667, 0.1434], ["Ga", 0.3333, 0.5, 0.1434], ["Ga", 0.5, 0.8333, 0.1434], ["Ga", 0.5, 0.3333, 0.1434], ["Ga", 0.6667, 0.6667, 0.1434], ["Ga", 0.8333, 1.0, 0.1434], ["Ga", 0.6667, 0.1667, 0.1434], ["Ga", 0.8333, 0.5, 0.1434], ["Ga", 0.0, 0.8333, 0.1434], ["Ga", 1.0, 0.3333, 0.1434], ["N", 0.0, 0.5, 0.1552], ["N", 0.1667, 0.8333, 0.1552], ["N", 0.0, 0.0, 0.1552], ["N", 0.1667, 0.3333, 0.1552], ["N", 0.3333, 0.6667, 0.1552], ["N", 0.3333, 0.1667, 0.1552], ["N", 0.5, 0.5, 0.1552], ["N", 0.6667, 0.8333, 0.1552], ["N", 0.5, 0.0, 0.1552], ["N", 0.6667, 0.3333, 0.1552], ["N", 0.8333, 0.6667, 0.1552], ["N", 0.8333, 0.1667, 0.1552], ["Ga", 0.0, 0.5, 0.1913], ["Ga", 0.1667, 0.8333, 0.1913], ["Ga", 0.0, 0.0, 0.1913], ["Ga", 0.1667, 0.3333, 0.1913], ["Ga", 0.3333, 0.6667, 0.1913], ["Ga", 0.3333, 0.1667, 0.1913], ["Ga", 0.5, 0.5, 0.1913], ["Ga", 0.6667, 0.8333, 0.1913], ["Ga", 0.5, 0.0, 0.1913], ["Ga", 0.6667, 0.3333, 0.1913], ["Ga", 0.8333, 0.6667, 0.1913], ["Ga", 0.8333, 0.1667, 0.1913], ["N", 0.1667, 0.6667, 0.203], ["N", 0.3333, 1.0, 0.203], ["N", 0.1667, 0.1667, 0.203], ["N", 0.3333, 0.5, 0.203], ["N", 0.5, 0.8333, 0.203], ["N", 0.5, 0.3333, 0.203], ["N", 0.6667, 0.6667, 0.203], ["N", 0.8333, 1.0, 0.203], ["N", 0.6667, 0.1667, 0.203], ["N", 0.8333, 0.5, 0.203], ["N", 0.0, 0.8333, 0.203], ["N", 1.0, 0.3333, 0.203], ["H", 0.3333, 1.0, 0.2218], ["H", 0.1667, 0.1667, 0.2218], ["H", 0.3333, 0.5, 0.2218], ["H", 0.5, 0.8333, 0.2218], ["H", 0.6667, 0.6667, 0.2218], ["H", 0.6667, 0.1667, 0.2218], ["H", 0.8333, 0.5, 0.2218], ["H", 0.0, 0.8333, 0.2218], ["H", 1.0, 0.3333, 0.2218], ["O", 0.5844, 0.2987, 0.7594], ["Sr", 0.3182, 0.151, 0.7595], ["Sr", 0.9792, 0.0881, 0.5838], ["Sr", 0.7581, 0.9899, 0.8877], ["Sr", 0.9306, 0.9524, 0.6501], ["Sr", 0.2881, 0.9934, 0.6319], ["O", 0.3404, 0.1459, 0.9634], ["Sr", 0.244, 0.3736, 0.5587], ["O", 0.0808, 0.9625, 0.611], ["O", 0.1969, 0.6153, 0.9003], ["Sr", 0.8455, 0.443, 0.7433], ["O", 0.5511, 0.6665, 0.7023], ["O", 0.4686, 0.5268, 0.7609], ["O", 0.3348, 0.3187, 0.806], ["N", 0.2718, 0.97, 0.9115], ["O", 0.0622, 0.4774, 0.6659], ["Sr", 0.6494, 0.8035, 0.8279], ["N", 0.387, 0.8256, 0.9713], ["Sr", 0.6319, 0.1109, 0.7599], ["O", 0.7307, 0.1433, 0.7172], ["Sr", 0.4979, 0.4401, 0.7216], ["O", 0.5568, 0.8762, 0.9143], ["O", 0.4665, 0.0133, 0.5512], ["Sr", 0.1034, 0.3782, 0.8835], ["Sr", 0.6928, 0.1085, 0.5673], ["Sr", 0.3773, 0.7868, 0.5674], ["O", 0.9271, 0.2198, 0.55], ["Sr", 0.602, 0.9986, 0.6329], ["Sr", 0.9432, 0.1072, 0.7393], ["O", 0.3188, 0.3859, 0.894], ["O", 0.0755, 0.2123, 0.6514], ["La", 0.5457, 0.7572, 0.7572], ["O", 0.7291, 0.6517, 0.8147], ["O", 0.9907, 0.1386, 0.9009], ["Sr", 0.2889, 0.4862, 0.8267], ["O", 0.1668, 0.9196, 0.8548], ["Sr", 0.6351, 0.3662, 0.6321], ["O", 0.8025, 0.1136, 0.6074], ["Sr", 0.4725, 0.0297, 0.94], ["O", 0.733, 0.2382, 0.6558], ["Sr", 0.215, 0.3888, 0.7673], ["N", 0.0124, 0.6705, 0.9756], ["O", 0.6758, 0.867, 0.6559], ["Sr", 0.9736, 0.4748, 0.8038], ["Sr", 0.1253, 0.9196, 0.9493], ["O", 0.9444, 0.6199, 0.7745], ["Sr", 0.5597, 0.3692, 0.5707], ["O", 0.4154, 0.8334, 0.7341], ["Sr", 0.2762, 0.0291, 0.5715], ["Sr", 0.2088, 0.1978, 0.6902], ["O", 0.7409, 0.0875, 0.9663], ["Sr", 0.3608, 0.8381, 0.8121], ["Sr", 0.9624, 0.1691, 0.945], ["O", 0.7104, 0.781, 0.8708], ["O", 0.0801, 0.6515, 0.7178], ["O", 0.4084, 0.7262, 0.8481], ["La", 0.5992, 0.6267, 0.6573], ["Sr", 0.8964, 0.7711, 0.85], ["N", 0.3428, 0.8381, 0.6708], ["O", 0.4895, 0.5238, 0.5517], ["Sr", 0.4673, 0.6501, 0.8877], ["Sr", 0.3041, 0.3144, 0.6261], ["O", 0.3654, 0.8617, 0.6091], ["Sr", 0.215, 0.6555, 0.6319], ["O", 0.4715, 0.3633, 0.6646], ["O", 0.1436, 0.3369, 0.5991], ["O", 0.9924, 0.5313, 0.6056], ["Sr", 0.9022, 0.8116, 0.7835], ["Sr", 0.1858, 0.6149, 0.9455], ["O", 0.7244, 0.3302, 0.5513], ["Sr", 0.932, 0.1509, 0.8064], ["O", 0.2266, 0.6001, 0.7924], ["Sr", 0.5743, 0.8984, 0.6949], ["O", 0.0797, 0.1171, 0.7757], ["O", 0.2329, 0.5716, 0.5467], ["O", 0.9691, 0.9836, 0.9658], ["O", 0.8279, 0.7005, 0.6635], ["Sr", 0.9265, 0.2315, 0.6858], ["La", 0.2738, 0.829, 0.8819], ["Sr", 0.8108, 0.7685, 0.7099], ["O", 0.0369, 0.9827, 0.5529], ["O", 0.9233, 0.9516, 0.8237], ["La", 0.9663, 0.3192, 0.6268], ["O", 0.6488, 0.8718, 0.5537], ["Sr", 0.3564, 0.3646, 0.9418], ["O", 0.7507, 0.4963, 0.707], ["Sr", 0.6022, 0.2499, 0.6934], ["Sr", 0.9799, 0.466, 0.562], ["O", 0.161, 0.7903, 0.5529], ["Sr", 0.2703, 0.9042, 0.7091], ["Sr", 0.573, 0.4467, 0.7915], ["O", 0.9585, 0.0115, 0.6976], ["O", 0.8823, 0.2793, 0.7749], ["O", 0.7788, 0.8501, 0.7495], ["Sr", 0.6099, 0.8203, 0.9538], ["O", 0.2622, 0.9492, 0.785], ["N", 0.1629, 0.3877, 0.9608], ["Sr", 0.2507, 0.5718, 0.7017], ["O", 0.5734, 0.5417, 0.6156], ["O", 0.3665, 0.1506, 0.7153], ["La", 0.9636, 0.6059, 0.6798], ["O", 0.58, 0.9037, 0.792], ["Sr", 0.186, 0.0693, 0.8153], ["Sr", 0.1814, 0.7322, 0.7602], ["Sr", 0.6561, 0.6962, 0.5764], ["O", 0.4396, 0.2059, 0.6083], ["O", 0.524, 0.5664, 0.964], ["N", 0.1792, 0.3449, 0.7213], ["O", 0.8106, 0.6384, 0.5548], ["N", 0.2063, 0.8052, 0.667], ["Sr", 0.1998, 0.118, 0.8872], ["O", 0.0497, 0.3536, 0.8359], ["Sr", 0.995, 0.7535, 0.5837], ["O", 0.3448, 0.2266, 0.5496]]}, "structure_after_r2scan": {"lattice_angstrom": [[9.567, 5.524, 0.0], [-9.567, 5.524, 0.0], [0.0, 0.0, 54.319]], "sites_fractional": [["Ga", 0.0065, 0.5074, 0.5096], ["Ga", 0.1612, 0.829, 0.5187], ["Ga", 0.0058, 0.0006, 0.5197], ["Ga", 0.1652, 0.3339, 0.5053], ["Ga", 0.3149, 0.6446, 0.5155], ["Ga", 0.3414, 0.1754, 0.5172], ["Ga", 0.5053, 0.5029, 0.5184], ["Ga", 0.6625, 0.8383, 0.5198], ["Ga", 0.4882, 0.9954, 0.5177], ["Ga", 0.6772, 0.3298, 0.5194], ["Ga", 0.8321, 0.6686, 0.5212], ["Ga", 0.8435, 0.1661, 0.5178], ["N", 0.169, 0.6729, 0.5024], ["N", 0.3257, 0.0009, 0.5052], ["N", 0.1689, 0.1676, 0.5042], ["N", 0.339, 0.4962, 0.5027], ["N", 0.4876, 0.8237, 0.5066], ["N", 0.5135, 0.3395, 0.5057], ["N", 0.6683, 0.6722, 0.5068], ["N", 0.8366, 0.9978, 0.5061], ["N", 0.6683, 0.159, 0.5063], ["N", 0.8353, 0.5029, 0.5059], ["N", 0.9967, 0.8306, 0.5063], ["N", 0.9977, 0.3354, 0.5025], ["Ga", 0.1689, 0.6703, 0.4672], ["Ga", 0.332, 0.9995, 0.4694], ["Ga", 0.1667, 0.1615, 0.468], ["Ga", 0.3385, 0.5035, 0.4671], ["Ga", 0.4996, 0.8331, 0.47], ["Ga", 0.5023, 0.3347, 0.4697], ["Ga", 0.6679, 0.6686, 0.4704], ["Ga", 0.8336, 0.9984, 0.47], ["Ga", 0.6662, 0.1654, 0.4699], ["Ga", 0.8301, 0.5009, 0.4691], ["Ga", 0.9989, 0.8321, 0.4703], ["Ga", 0.9959, 0.3319, 0.4664], ["N", 0.0, 0.5, 0.4569], ["N", 0.1667, 0.8333, 0.4569], ["N", 0.0, 0.0, 0.4569], ["N", 0.1667, 0.3333, 0.4569], ["N", 0.3333, 0.6667, 0.4569], ["N", 0.3333, 0.1667, 0.4569], ["N", 0.5, 0.5, 0.4569], ["N", 0.6667, 0.8333, 0.4569], ["N", 0.5, 0.0, 0.4569], ["N", 0.6667, 0.3333, 0.4569], ["N", 0.8333, 0.6667, 0.4569], ["N", 0.8333, 0.1667, 0.4569], ["Ga", 0.0, 0.5, 0.4209], ["Ga", 0.1667, 0.8333, 0.4209], ["Ga", 0.0, 0.0, 0.4209], ["Ga", 0.1667, 0.3333, 0.4209], ["Ga", 0.3333, 0.6667, 0.4209], ["Ga", 0.3333, 0.1667, 0.4209], ["Ga", 0.5, 0.5, 0.4209], ["Ga", 0.6667, 0.8333, 0.4209], ["Ga", 0.5, 0.0, 0.4209], ["Ga", 0.6667, 0.3333, 0.4209], ["Ga", 0.8333, 0.6667, 0.4209], ["Ga", 0.8333, 0.1667, 0.4209], ["N", 0.1667, 0.6667, 0.4091], ["N", 0.3333, 1.0, 0.4091], ["N", 0.1667, 0.1667, 0.4091], ["N", 0.3333, 0.5, 0.4091], ["N", 0.5, 0.8333, 0.4091], ["N", 0.5, 0.3333, 0.4091], ["N", 0.6667, 0.6667, 0.4091], ["N", 0.8333, 1.0, 0.4091], ["N", 0.6667, 0.1667, 0.4091], ["N", 0.8333, 0.5, 0.4091], ["N", 0.0, 0.8333, 0.4091], ["N", 1.0, 0.3333, 0.4091], ["Ga", 0.1667, 0.6667, 0.3731], ["Ga", 0.3333, 1.0, 0.3731], ["Ga", 0.1667, 0.1667, 0.3731], ["Ga", 0.3333, 0.5, 0.3731], ["Ga", 0.5, 0.8333, 0.3731], ["Ga", 0.5, 0.3333, 0.3731], ["Ga", 0.6667, 0.6667, 0.3731], ["Ga", 0.8333, 1.0, 0.3731], ["Ga", 0.6667, 0.1667, 0.3731], ["Ga", 0.8333, 0.5, 0.3731], ["Ga", 0.0, 0.8333, 0.3731], ["Ga", 1.0, 0.3333, 0.3731], ["N", 0.0, 0.5, 0.3613], ["N", 0.1667, 0.8333, 0.3613], ["N", 0.0, 0.0, 0.3613], ["N", 0.1667, 0.3333, 0.3613], ["N", 0.3333, 0.6667, 0.3613], ["N", 0.3333, 0.1667, 0.3613], ["N", 0.5, 0.5, 0.3613], ["N", 0.6667, 0.8333, 0.3613], ["N", 0.5, 0.0, 0.3613], ["N", 0.6667, 0.3333, 0.3613], ["N", 0.8333, 0.6667, 0.3613], ["N", 0.8333, 0.1667, 0.3613], ["Ga", 0.0, 0.5, 0.3253], ["Ga", 0.1667, 0.8333, 0.3253], ["Ga", 0.0, 0.0, 0.3253], ["Ga", 0.1667, 0.3333, 0.3253], ["Ga", 0.3333, 0.6667, 0.3253], ["Ga", 0.3333, 0.1667, 0.3253], ["Ga", 0.5, 0.5, 0.3253], ["Ga", 0.6667, 0.8333, 0.3253], ["Ga", 0.5, 0.0, 0.3253], ["Ga", 0.6667, 0.3333, 0.3253], ["Ga", 0.8333, 0.6667, 0.3253], ["Ga", 0.8333, 0.1667, 0.3253], ["N", 0.1667, 0.6667, 0.3135], ["N", 0.3333, 1.0, 0.3135], ["N", 0.1667, 0.1667, 0.3135], ["N", 0.3333, 0.5, 0.3135], ["N", 0.5, 0.8333, 0.3135], ["N", 0.5, 0.3333, 0.3135], ["N", 0.6667, 0.6667, 0.3135], ["N", 0.8333, 1.0, 0.3135], ["N", 0.6667, 0.1667, 0.3135], ["N", 0.8333, 0.5, 0.3135], ["N", 0.0, 0.8333, 0.3135], ["N", 1.0, 0.3333, 0.3135], ["H", 0.3333, 1.0, 0.2947], ["H", 0.1667, 0.1667, 0.2947], ["H", 0.3333, 0.5, 0.2947], ["H", 0.5, 0.8333, 0.2947], ["H", 0.6667, 0.6667, 0.2947], ["H", 0.6667, 0.1667, 0.2947], ["H", 0.8333, 0.5, 0.2947], ["H", 0.0, 0.8333, 0.2947], ["H", 1.0, 0.3333, 0.2947], ["Ga", 0.0033, 0.5153, 0.9983], ["Ga", 0.155, 0.8132, 0.0004], ["Ga", 0.0003, 0.0054, 0.9988], ["Ga", 0.1677, 0.3512, 0.9945], ["Ga", 0.3454, 0.6847, 0.9988], ["Ga", 0.3289, 0.1622, 0.9967], ["Ga", 0.5075, 0.5165, 0.9969], ["Ga", 0.679, 0.8357, 0.0105], ["Ga", 0.4806, 0.9723, 0.998], ["Ga", 0.6595, 0.3295, 0.0061], ["Ga", 0.8623, 0.6717, 0.9978], ["Ga", 0.8156, 0.1588, 0.9973], ["N", 0.1742, 0.6626, 0.0137], ["N", 0.325, 0.9927, 0.0104], ["N", 0.1686, 0.1766, 0.0093], ["N", 0.3396, 0.511, 0.0101], ["N", 0.5117, 0.8344, 0.0148], ["N", 0.4948, 0.3375, 0.0097], ["N", 0.6834, 0.6684, 0.0109], ["N", 0.8392, 0.0098, 0.0128], ["N", 0.6493, 0.1557, 0.0107], ["N", 0.8285, 0.4947, 0.0123], ["N", 0.0041, 0.8433, 0.0128], ["N", 0.9889, 0.3338, 0.0087], ["Ga", 0.1677, 0.666, 0.0485], ["Ga", 0.3314, 0.9992, 0.0466], ["Ga", 0.1674, 0.1694, 0.0458], ["Ga", 0.3327, 0.5012, 0.0461], ["Ga", 0.4979, 0.8329, 0.0496], ["Ga", 0.496, 0.3334, 0.0472], ["Ga", 0.6685, 0.6621, 0.0479], ["Ga", 0.8385, 0.0053, 0.0488], ["Ga", 0.6646, 0.1628, 0.0475], ["Ga", 0.835, 0.5009, 0.0483], ["Ga", 0.0008, 0.8354, 0.0479], ["Ga", 0.9994, 0.3341, 0.0456], ["N", 0.0, 0.5, 0.0596], ["N", 0.1667, 0.8333, 0.0596], ["N", 0.0, 0.0, 0.0596], ["N", 0.1667, 0.3333, 0.0596], ["N", 0.3333, 0.6667, 0.0596], ["N", 0.3333, 0.1667, 0.0596], ["N", 0.5, 0.5, 0.0596], ["N", 0.6667, 0.8333, 0.0596], ["N", 0.5, 0.0, 0.0596], ["N", 0.6667, 0.3333, 0.0596], ["N", 0.8333, 0.6667, 0.0596], ["N", 0.8333, 0.1667, 0.0596], ["Ga", 0.0, 0.5, 0.0956], ["Ga", 0.1667, 0.8333, 0.0956], ["Ga", 0.0, 0.0, 0.0956], ["Ga", 0.1667, 0.3333, 0.0956], ["Ga", 0.3333, 0.6667, 0.0956], ["Ga", 0.3333, 0.1667, 0.0956], ["Ga", 0.5, 0.5, 0.0956], ["Ga", 0.6667, 0.8333, 0.0956], ["Ga", 0.5, 0.0, 0.0956], ["Ga", 0.6667, 0.3333, 0.0956], ["Ga", 0.8333, 0.6667, 0.0956], ["Ga", 0.8333, 0.1667, 0.0956], ["N", 0.1667, 0.6667, 0.1074], ["N", 0.3333, 1.0, 0.1074], ["N", 0.1667, 0.1667, 0.1074], ["N", 0.3333, 0.5, 0.1074], ["N", 0.5, 0.8333, 0.1074], ["N", 0.5, 0.3333, 0.1074], ["N", 0.6667, 0.6667, 0.1074], ["N", 0.8333, 1.0, 0.1074], ["N", 0.6667, 0.1667, 0.1074], ["N", 0.8333, 0.5, 0.1074], ["N", 0.0, 0.8333, 0.1074], ["N", 1.0, 0.3333, 0.1074], ["Ga", 0.1667, 0.6667, 0.1434], ["Ga", 0.3333, 1.0, 0.1434], ["Ga", 0.1667, 0.1667, 0.1434], ["Ga", 0.3333, 0.5, 0.1434], ["Ga", 0.5, 0.8333, 0.1434], ["Ga", 0.5, 0.3333, 0.1434], ["Ga", 0.6667, 0.6667, 0.1434], ["Ga", 0.8333, 1.0, 0.1434], ["Ga", 0.6667, 0.1667, 0.1434], ["Ga", 0.8333, 0.5, 0.1434], ["Ga", 0.0, 0.8333, 0.1434], ["Ga", 1.0, 0.3333, 0.1434], ["N", 0.0, 0.5, 0.1552], ["N", 0.1667, 0.8333, 0.1552], ["N", 0.0, 0.0, 0.1552], ["N", 0.1667, 0.3333, 0.1552], ["N", 0.3333, 0.6667, 0.1552], ["N", 0.3333, 0.1667, 0.1552], ["N", 0.5, 0.5, 0.1552], ["N", 0.6667, 0.8333, 0.1552], ["N", 0.5, 0.0, 0.1552], ["N", 0.6667, 0.3333, 0.1552], ["N", 0.8333, 0.6667, 0.1552], ["N", 0.8333, 0.1667, 0.1552], ["Ga", 0.0, 0.5, 0.1913], ["Ga", 0.1667, 0.8333, 0.1913], ["Ga", 0.0, 0.0, 0.1913], ["Ga", 0.1667, 0.3333, 0.1913], ["Ga", 0.3333, 0.6667, 0.1913], ["Ga", 0.3333, 0.1667, 0.1913], ["Ga", 0.5, 0.5, 0.1913], ["Ga", 0.6667, 0.8333, 0.1913], ["Ga", 0.5, 0.0, 0.1913], ["Ga", 0.6667, 0.3333, 0.1913], ["Ga", 0.8333, 0.6667, 0.1913], ["Ga", 0.8333, 0.1667, 0.1913], ["N", 0.1667, 0.6667, 0.203], ["N", 0.3333, 1.0, 0.203], ["N", 0.1667, 0.1667, 0.203], ["N", 0.3333, 0.5, 0.203], ["N", 0.5, 0.8333, 0.203], ["N", 0.5, 0.3333, 0.203], ["N", 0.6667, 0.6667, 0.203], ["N", 0.8333, 1.0, 0.203], ["N", 0.6667, 0.1667, 0.203], ["N", 0.8333, 0.5, 0.203], ["N", 0.0, 0.8333, 0.203], ["N", 1.0, 0.3333, 0.203], ["H", 0.3333, 1.0, 0.2218], ["H", 0.1667, 0.1667, 0.2218], ["H", 0.3333, 0.5, 0.2218], ["H", 0.5, 0.8333, 0.2218], ["H", 0.6667, 0.6667, 0.2218], ["H", 0.6667, 0.1667, 0.2218], ["H", 0.8333, 0.5, 0.2218], ["H", 0.0, 0.8333, 0.2218], ["H", 1.0, 0.3333, 0.2218], ["O", 0.6101, 0.2845, 0.7581], ["Sr", 0.341, 0.1451, 0.7589], ["Sr", 0.9518, 0.0627, 0.5859], ["Sr", 0.7811, 0.9953, 0.8892], ["Sr", 0.9202, 0.9351, 0.6524], ["Sr", 0.2523, 0.9735, 0.6321], ["O", 0.3378, 0.1472, 0.9629], ["Sr", 0.2306, 0.3389, 0.5585], ["O", 0.0407, 0.9298, 0.6098], ["O", 0.2254, 0.6147, 0.9002], ["Sr", 0.8655, 0.4391, 0.7452], ["O", 0.5682, 0.6493, 0.6997], ["O", 0.4663, 0.49, 0.7577], ["O", 0.3399, 0.2931, 0.8028], ["N", 0.2749, 0.9586, 0.9103], ["O", 0.0616, 0.4631, 0.6663], ["Sr", 0.6738, 0.8264, 0.8296], ["N", 0.3929, 0.8272, 0.9709], ["Sr", 0.6693, 0.1103, 0.767], ["O", 0.7512, 0.132, 0.7215], ["Sr", 0.504, 0.4275, 0.7176], ["O", 0.5731, 0.8757, 0.9146], ["O", 0.4537, 0.994, 0.5507], ["Sr", 0.1297, 0.3829, 0.8817], ["Sr", 0.6757, 0.0956, 0.5684], ["Sr", 0.3512, 0.7666, 0.567], ["O", 0.9062, 0.1981, 0.5499], ["Sr", 0.5808, 0.9868, 0.639], ["Sr", 0.9454, 0.0852, 0.7405], ["O", 0.3444, 0.3889, 0.8957], ["O", 0.0666, 0.1938, 0.6511], ["La", 0.5372, 0.7239, 0.7631], ["O", 0.676, 0.6563, 0.8052], ["O", 0.0205, 0.1434, 0.9012], ["Sr", 0.3433, 0.4927, 0.8241], ["O", 0.1908, 0.8734, 0.8479], ["Sr", 0.6039, 0.3434, 0.6377], ["O", 0.7733, 0.1023, 0.6084], ["Sr", 0.4807, 0.0253, 0.9379], ["O", 0.7232, 0.2258, 0.6583], ["Sr", 0.2152, 0.3669, 0.7653], ["N", 0.0141, 0.6726, 0.9752], ["O", 0.6763, 0.8648, 0.6577], ["Sr", 0.0108, 0.4712, 0.8064], ["Sr", 0.1271, 0.9203, 0.9477], ["O", 0.9584, 0.6116, 0.7778], ["Sr", 0.5558, 0.365, 0.5749], ["O", 0.4121, 0.7845, 0.7311], ["Sr", 0.2611, 0.0155, 0.5726], ["Sr", 0.212, 0.1823, 0.6903], ["O", 0.7489, 0.0939, 0.9658], ["Sr", 0.3696, 0.8322, 0.8147], ["Sr", 0.9707, 0.1738, 0.9445], ["O", 0.7388, 0.7873, 0.8714], ["O", 0.082, 0.6532, 0.7186], ["O", 0.4308, 0.7192, 0.8489], ["La", 0.5941, 0.6249, 0.657], ["Sr", 0.9282, 0.7743, 0.8534], ["N", 0.3434, 0.853, 0.6625], ["O", 0.4801, 0.5137, 0.5518], ["Sr", 0.4942, 0.6499, 0.8883], ["Sr", 0.2877, 0.3165, 0.6269], ["O", 0.2917, 0.8362, 0.6036], ["Sr", 0.2049, 0.6432, 0.6322], ["O", 0.4402, 0.3623, 0.6653], ["O", 0.1144, 0.3181, 0.5968], ["O", 0.9738, 0.5045, 0.6086], ["Sr", 0.8963, 0.7984, 0.7836], ["Sr", 0.194, 0.6202, 0.9444], ["O", 0.7196, 0.3277, 0.5523], ["Sr", 0.989, 0.1559, 0.8093], ["O", 0.2651, 0.5982, 0.7897], ["Sr", 0.6216, 0.8891, 0.7017], ["O", 0.0896, 0.0837, 0.7736], ["O", 0.2097, 0.545, 0.544], ["O", 0.9662, 0.9807, 0.9655], ["O", 0.8195, 0.6845, 0.6645], ["Sr", 0.9506, 0.2317, 0.6897], ["La", 0.301, 0.8237, 0.881], ["Sr", 0.8199, 0.743, 0.7114], ["O", 0.0596, 0.027, 0.5517], ["O", 0.9489, 0.9328, 0.8232], ["La", 0.94, 0.2976, 0.6306], ["O", 0.6486, 0.8672, 0.5532], ["Sr", 0.3636, 0.3688, 0.9421], ["O", 0.7586, 0.4772, 0.7081], ["Sr", 0.6218, 0.2263, 0.701], ["Sr", 0.9785, 0.423, 0.5677], ["O", 0.149, 0.7839, 0.5515], ["Sr", 0.29, 0.8884, 0.707], ["Sr", 0.582, 0.4267, 0.79], ["O", 0.9466, 0.9931, 0.698], ["O", 0.9272, 0.2765, 0.777], ["O", 0.7649, 0.8329, 0.7478], ["Sr", 0.6234, 0.8252, 0.9543], ["O", 0.2971, 0.9449, 0.7828], ["N", 0.1674, 0.393, 0.9609], ["Sr", 0.2602, 0.5673, 0.7022], ["O", 0.5747, 0.5255, 0.6137], ["O", 0.3728, 0.1351, 0.7141], ["La", 0.9689, 0.5995, 0.6799], ["O", 0.585, 0.8971, 0.7928], ["Sr", 0.2095, 0.0428, 0.8134], ["Sr", 0.1965, 0.7269, 0.7605], ["Sr", 0.6484, 0.6893, 0.5772], ["O", 0.4121, 0.1931, 0.6102], ["O", 0.5321, 0.5692, 0.9644], ["N", 0.168, 0.3288, 0.7188], ["O", 0.8122, 0.6529, 0.555], ["N", 0.1998, 0.7871, 0.6666], ["Sr", 0.2337, 0.1356, 0.8886], ["O", 0.1068, 0.3628, 0.8353], ["Sr", 0.9901, 0.7192, 0.5875], ["O", 0.3597, 0.2204, 0.5498]]}, "definitions": "The barrier for holes is the channel's valence edge less the insulator's, and that for electrons is the insulator's conduction edge less the channel's. By our own rule, the glass's valence edge passes over one filled level for every 20 anions, which in oxides usually puts it 0.2 to 0.7 eV under the highest, and with nitrogen can put it further. Its conduction edge passes over up to as many empty levels that are spread over fewer than ten atoms.", "notes_on_the_results": {"known_limit": "Against 12 measured cases on GaN and SiC, ten of this method's conduction edges were within about 0.8 eV, as often high as low. MgO's was about 3 eV too low, and that of an oxide of Al and Ti 1.5 eV too high. So a change in the barrier for electrons between insulators was no better than predicting none. ", "why_null": "Most of this design's stacks have no gap, so charge can cross their interfaces and pin the line-up. The mean barriers are left null, as are those of each stack with no gap."}, "run_times": ["r²SCAN and HSE06 on the channel's crystal (4 atoms): 11 s on 16 vCPUs (Intel Xeon).", "melt, quench and vibrations of the glass with PET-MAD, 6 runs (100 atoms): 1,934 to 2,288 s each on 4 vCPUs (AMD EPYC).", "r²SCAN relaxation of the glass in the DFT code, 5 runs (100 atoms): 324 to 1,024 s each on 16 vCPUs (Intel Xeon).", "levels of the glass in the DFT code, once with HSE06 and twice with dielectric-dependent PBE0, 5 runs (100 atoms): 386 to 918 s each on 16 vCPUs (AMD EPYC, Intel Xeon).", "r²SCAN relaxation of the glass in the DFT code, with no result: 416 s on 16 vCPUs (Intel Xeon).", "melt and quench of the insulator on the channel with PET-MAD, 10 runs (282 atoms): 1,348 to 2,188 s each on 16 vCPUs (AMD EPYC).", "r²SCAN relaxation of the stack in the DFT code, 10 runs (372 atoms): 575 to 3,133 s each on 16 vCPUs (Intel Xeon)."]}